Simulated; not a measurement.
{"formula": "Zn3GeF8", "space_group": "Cm", "property": "refractive index and optical absorption", "method": {"name": "r²SCAN by independent particles, moved to HSE06's gap, without excitons, local fields, phonons or spin–orbit coupling", "program": "dft", "known_error": "In our tests on 54 crystals with direct gaps over 1.2 eV, it missed the refractive index measured below the gap by 3% on average, while Abbe numbers were about a quarter too high, and absorption near the edge was often only half the measured."}, "notes": ["The onsets rest on HSE06's gap, which is too narrow in such halides, and leave out excitons, which lower a real edge and so take back part of that error. In our tests on five, that gap lay from 1.5 eV under the measured edge of absorption to 0.3 above it.", "Coordinates of k are in the reciprocal axes of the conventional cell.", "The remaining notes are on the crystal's structure and ground state.", "The gap of a halide in r²SCAN is typically 25 to 35% too narrow, by our tests."], "structure": {"cell": {"a": 11.859, "b": 4.043, "c": 8.553, "beta": 116.78}, "sites": [["Zn", "2a", 0, 0, 0], ["Zn", "2a", 0.0907, 0, 0.4676], ["Zn", "2a", 0.2743, 0, 0.9261], ["Ge", "2a", 0.3608, 0, 0.4214], ["F", "2a", 0.0947, 0, 0.87], ["F", "2a", 0.1039, 0, 0.2546], ["F", "2a", 0.2372, 0, 0.6773], ["F", "2a", 0.3198, 0, 0.1887], ["F", "2a", 0.4666, 0, 0.9897], ["F", "2a", 0.5437, 0, 0.4758], ["F", "2a", 0.8172, 0, 0.9472], ["F", "2a", 0.9073, 0, 0.4063]], "relaxed_in": "r²SCAN", "starting_structure": "a calculated one from the Alexandria database"}, "values": {"refractive_index_at_long_wavelengths": 1.5, "electronic_permittivity": 2.25, "refractive_index_at_589_nm": 1.52, "refractive_index_at_589_nm_by_polarisation": {"at 6° from c": 1.5, "along b": 1.52, "nearly perpendicular to the bc plane": 1.53}, "birefringence_at_long_wavelengths": 0.028, "birefringence_at_589_nm": 0.031, "abbe_number": 45, "onset_of_direct_absorption_at_1_per_μm_eV": 6.15, "onset_above_band_gap_eV": 0.62, "onset_of_direct_absorption_at_10_per_μm_eV": 6.22, "direct_absorption_at_589_nm_per_μm": 0, "efficiency_of_an_ideal_solar_cell_0.5_μm_thick_by_direct_absorption_percent": 0.0}, "ground_state": {"method": "r²SCAN", "program": "dft", "energy_above_hull_meV_per_atom": 109, "magnetic_order": "none"}, "notes_on_the_results": {"notes": ["Every transition is moved up by 1.12 eV, which makes the least direct gap 6.15 eV, as in HSE06. The band gap in HSE06 is 5.53 eV, and without phonons nothing is absorbed between the two.", "The transition across r²SCAN's least direct gap, at a point near k = (0.85, 0, −0.12), is allowed: its Kane energy 2|p|²/m is 1.62 eV, as a mean over polarisations.", "Some polarisation reaches 1 per μm at 6.15 eV, and at 6.34 eV all of them do, a spread of 0.19 eV. The first polarisation lies at 3° from a and the last along b, 90° apart.", "Up to 13 eV, the mean ε₂, smoothed, has 6 peaks, of which the lowest in energy and the most prominent are 2.2 at 6.8 eV, 1.9 at 7.4 eV, 1.5 at 8.1 eV and 1.5 at 9.7 eV."]}, "run_times": {"this_property": ["HSE06 single point with band energies (12 atoms, 30 k-points, bands at 7 k-points): 34 s on 16 vCPUs (AMD EPYC).", "r²SCAN single point with independent-particle optics, 2 runs (12 atoms, 108 k-points): 28 s (1 k-point for the optics, 25 empty bands) and 5.0 min (39 empty bands) on 4 vCPUs (AMD EPYC).", "Together these used 31 vCPU-minutes."]}}